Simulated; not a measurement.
{"material": "amorphous SiO₂/largely crystalline HfO₂ with an oxide layer of 75% Sn and 25% Ge", "family": "dipole layers between amorphous silica and largely crystalline hafnia", "design": {"dopant": "Sn", "codopant": "Ge", "share": 25}, "added_cations_1e14_per_cm2": {"Ge": 1.81, "Sn": 5.44}, "method": "Learned potentials made this structure. NEP89 quenched the two films, and PET-MAD relaxed them, and then, with every mass set to 25 u, melted the middle of the stack at 5000 K, held it at 3200 K for 4.5 ps, cooled it to 1400 K in 9 ps and then to 100 K, and relaxed it. r²SCAN at 500 eV (PAW, Γ point, dipole correction) then relaxed it for up to 12 steps, towards 0.12 eV/Å. Atoms tagged 0 stayed where the potentials put them, and those tagged 2 moved as one body. The undoped stacks' and crystalline oxides' values were calculated beforehand in the DFT code, with the same PAW files. A threshold shift is the vacuum step of a blank, which is the same stack with a layer of HfO₂, less this stack's.", "check_against_measurements": "This method missed its check: for six elements, differences between mean shifts were 0.32 V off, where 0.25 was allowed and predicting no change gives 0.44. That supports a large change's direction, and not its size. The other quantities are unchecked. No measured shift was compared for Ge. No measured shift was compared for Sn.", "limits": "There is no silicon channel, gate metal or fixed charge, and the layer was put at the interface by hand. The potentials have no explicit long-range electrostatics. PET-MAD's energies favour large dipoles more than r²SCAN's do, so it probably exaggerates differences between layers. The slab's free faces can set its gap. The melt's height is fixed by an assumed volume for each oxide, which the added thickness mostly repeats.", "note": "This is one small glass. Its step scatters from glass to glass by 0.6 to 1.2 V, depending on the layer, so only the mean of many is a prediction. A state's shares are as the DFT code divides it among the atoms, and another division would give other shares.", "zero_of_the_shifts": "The blank only adds HfO₂ to HfO₂, which should shift nothing, yet its vacuum step lies 0.26 ± 0.05 V from that of the stack with no layer, for an unknown cause. So the zero of these shifts is unsure by about that much, and those from the blank were mostly more negative than the measured ones.", "threshold_shift_of_all_cells_V": {"mean": 0.03, "standard_error": 0.074, "cells": 123, "mean_from_the_stack_with_no_layer": 0.295}, "r2SCAN": {"vacuum_step_hafnia_less_silica_eV": -0.455, "slab_gap_eV": 0.801, "highest_filled_state_shares": {"O": 0.95, "Si": 0.0, "Hf": 0.05, "Sn": 0.0, "Ge": 0.0}, "lowest_empty_state_shares": {"O": 0.47, "Si": 0.02, "Hf": 0.0, "Sn": 0.49, "Ge": 0.02}, "threshold_shift_V": -0.91, "largest_force_left_eV_per_angstrom": 0.156, "dopants": {"Ge": {"effective_coordination_number": 3.96, "oxygen_bond_angstrom": 1.752, "share_of_its_oxygens_on_Si": 0.38, "share_of_its_oxygens_on_Hf": 0.25}, "Sn": {"effective_coordination_number": 4.69, "oxygen_bond_angstrom": 2.007, "share_of_its_oxygens_on_Si": 0.57, "share_of_its_oxygens_on_Hf": 0.22}}, "Si_O_Si_bridges": 41, "oxygens_on_one_Si": 15, "O_O_bonds": 0}, "structure_from_the_learned_potentials": {"cell_angstrom": [10.5, 10.5, 29.0], "elements": "O O O O O Si Si O Si Si Si Si O O O O O O Si O O O Si O Si Si O Si Si O O O O O O Si O O O O Si O O O O Si Si Si O O O Si Si Si O O O O O O O Si O O O Si O O Si Si O O Hf O O O Hf Hf O O O O Hf O O Hf O O Hf O Hf O O O Hf O O O O O Hf Hf O O O O O O O Hf O O O O O O O Hf Hf Hf Hf O O O O O Hf O O Hf Hf O O Hf Hf O O Hf Hf O Hf Hf O O O O O O O O O Sn O Sn O O Sn O O O Ge Sn O Ge Sn O Sn O", "tags": "000111011101001011000011101100111010001100010100101011000010011110001111122112112121112111222211122221122222211211121122211122222212112112111221111111111111111111111111", "positions_angstrom": [[0.65, 7.372, 8.466], [7.923, 1.244, 8.695], [8.606, 9.774, 5.682], [3.489, 9.892, 16.956], [2.996, 0.377, 10.724], [7.767, 6.929, 9.847], [7.054, 9.508, 6.125], [6.539, 7.633, 10.558], [8.193, 2.8, 9.073], [5.018, 7.446, 11.083], [3.577, 5.791, 7.057], [4.496, 10.271, 10.806], [9.646, 9.429, 7.99], [1.666, 3.479, 5.13], [9.054, 7.879, 9.992], [0.365, 2.667, 7.228], [8.514, 3.523, 12.23], [1.807, 6.249, 10.868], [6.63, 6.561, 6.86], [2.725, 1.775, 6.752], [2.504, 6.864, 6.458], [7.392, 6.573, 8.305], [9.814, 2.138, 11.537], [1.962, 4.758, 13.358], [6.295, 4.453, 13.96], [6.426, 0.661, 8.432], [5.495, 0.485, 9.721], [7.4, 4.3, 11.306], [10.016, 9.482, 6.422], [9.395, 3.806, 5.358], [9.51, 2.785, 10.02], [8.13, 5.571, 10.638], [5.054, 0.023, 12.271], [0.58, 0.2, 6.239], [6.243, 2.835, 14.034], [1.262, 1.297, 7.242], [8.175, 3.65, 7.67], [7.003, 2.709, 5.431], [6.985, 3.349, 10.055], [4.414, 6.065, 10.492], [0.353, 3.848, 6.082], [1.536, 0.612, 8.67], [5.041, 6.431, 7.149], [0.707, 1.326, 11.104], [3.737, 4.37, 6.311], [2.836, 8.989, 15.713], [5.783, 1.675, 5.74], [3.136, 2.977, 5.746], [6.241, 4.75, 12.348], [4.432, 2.27, 5.013], [8.827, 0.93, 12.022], [7.929, 3.869, 6.084], [2.994, 5.356, 10.126], [1.483, 0.249, 10.226], [6.676, 9.743, 7.698], [6.801, 7.912, 5.955], [5.627, 1.62, 7.375], [6.175, 0.134, 5.299], [6.94, 2.52, 16.506], [0.434, 5.36, 6.698], [0.163, 8.031, 6.005], [10.282, 8.524, 9.2], [0.708, 9.32, 10.257], [5.09, 5.088, 14.808], [4.261, 8.712, 10.399], [0.928, 6.899, 6.911], [2.892, 5.455, 8.489], [7.207, 5.324, 5.973], [6.837, 1.775, 15.101], [8.523, 10.489, 13.337], [2.882, 3.845, 10.644], [3.564, 9.522, 14.41], [10.299, 2.562, 18.711], [1.564, 0.176, 21.974], [10.308, 8.281, 23.984], [6.835, 6.545, 20.199], [7.046, 7.758, 18.595], [3.311, 1.592, 22.457], [10.335, 9.315, 20.146], [10.306, 1.353, 20.371], [6.812, 0.223, 23.929], [9.864, 9.654, 13.66], [10.309, 6.841, 22.46], [3.372, 9.278, 20.059], [5.02, 3.395, 18.537], [8.577, 5.113, 19.899], [5.06, 7.956, 22.17], [1.492, 6.515, 18.384], [1.616, 10.405, 19.84], [3.361, 1.302, 20.181], [5.06, 9.429, 23.559], [8.571, 5.427, 21.974], [3.31, 0.223, 23.93], [8.557, 7.953, 22.172], [3.082, 2.613, 18.566], [9.675, 7.157, 16.036], [10.273, 4.012, 20.167], [6.806, 8.282, 23.987], [5.06, 2.707, 22.167], [6.812, 5.472, 23.929], [5.061, 4.178, 23.558], [1.53, 5.193, 19.854], [1.557, 8.965, 18.399], [10.313, 5.472, 23.934], [3.311, 5.474, 23.932], [3.311, 8.283, 23.985], [8.572, 0.176, 21.974], [1.563, 5.426, 21.975], [10.313, 0.221, 23.932], [10.399, 7.852, 18.672], [1.454, 3.789, 18.302], [8.561, 2.704, 22.172], [3.318, 6.583, 20.31], [8.634, 8.96, 18.307], [1.241, 9.095, 15.746], [1.56, 7.954, 22.174], [7.763, 5.002, 14.534], [3.252, 7.762, 18.583], [3.309, 6.843, 22.459], [6.808, 6.843, 22.46], [1.561, 9.428, 23.56], [6.855, 6.237, 17.066], [6.873, 4.034, 20.011], [3.589, 2.122, 16.676], [5.065, 0.18, 21.974], [10.312, 3.032, 23.981], [8.561, 9.427, 23.559], [6.809, 3.033, 23.983], [1.563, 2.704, 22.17], [1.563, 4.178, 23.559], [8.602, 10.418, 19.858], [3.313, 3.032, 23.984], [6.926, 9.246, 20.16], [4.986, 5.021, 19.78], [6.81, 1.594, 22.458], [10.323, 6.614, 20.368], [8.662, 1.309, 18.401], [8.564, 4.178, 23.559], [5.174, 10.228, 19.862], [6.804, 1.298, 20.297], [6.885, 2.516, 18.525], [10.312, 1.591, 22.458], [5.062, 5.428, 21.973], [4.497, 6.054, 18.08], [7.33, 9.446, 13.22], [5.7, 0.56, 15.266], [5.528, 0.783, 18.133], [10.159, 6.174, 13.095], [4.97, 7.52, 12.677], [5.219, 8.544, 18.469], [3.255, 7.489, 16.336], [5.422, 9.178, 13.721], [5.924, 8.179, 15.396], [0.074, 8.064, 14.52], [1.708, 7.685, 13.43], [1.401, 1.279, 18.384], [2.528, 2.946, 12.471], [8.63, 3.877, 18.134], [9.961, 4.167, 15.684], [8.183, 1.086, 14.544], [1.436, 6.209, 12.581], [8.641, 5.443, 16.479], [8.884, 6.393, 18.365], [4.568, 0.718, 16.613], [5.074, 6.566, 16.094], [0.224, 2.909, 12.746], [9.701, 4.326, 13.738], [3.223, 4.062, 20.125]]}, "structure_after_r2SCAN": {"cell_angstrom": [10.5, 10.5, 29.0], "elements": "O O O O O Si Si O Si Si Si Si O O O O O O Si O O O Si O Si Si O Si Si O O O O O O Si O O O O Si O O O O Si Si Si O O O Si Si Si O O O O O O O Si O O O Si O O Si Si O O Hf O O O Hf Hf O O O O Hf O O Hf O O Hf O Hf O O O Hf O O O O O Hf Hf O O O O O O O Hf O O O O O O O Hf Hf Hf Hf O O O O O Hf O O Hf Hf O O Hf Hf O O Hf Hf O Hf Hf O O O O O O O O O Sn O Sn O O Sn O O O Ge Sn O Ge Sn O Sn O", "tags": "000111011101001011000011101100111010001100010100101011000010011110001111122112112121112111222211122221122222211211121122211122222212112112111221111111111111111111111111", "positions_angstrom": [[0.65, 7.372, 8.466], [7.923, 1.244, 8.695], [8.606, 9.774, 5.682], [3.743, 9.975, 16.937], [3.007, 0.49, 10.828], [7.741, 6.94, 9.844], [7.054, 9.508, 6.125], [6.503, 7.71, 10.469], [8.153, 2.807, 9.039], [5.022, 7.496, 11.09], [3.577, 5.791, 7.057], [4.532, 10.297, 10.852], [9.646, 9.429, 7.99], [1.666, 3.479, 5.13], [9.064, 7.848, 9.999], [0.365, 2.667, 7.228], [8.42, 3.405, 12.151], [1.801, 5.976, 10.875], [6.63, 6.561, 6.86], [2.725, 1.775, 6.752], [2.504, 6.864, 6.458], [7.392, 6.573, 8.305], [9.623, 2.217, 11.506], [2.328, 4.455, 13.13], [6.257, 4.449, 13.992], [6.426, 0.661, 8.432], [5.475, 0.483, 9.713], [7.289, 4.282, 11.282], [10.016, 9.482, 6.422], [9.395, 3.806, 5.358], [9.492, 2.805, 9.974], [8.022, 5.574, 10.67], [5.134, 0.024, 12.287], [0.58, 0.2, 6.239], [6.269, 2.834, 14.084], [1.262, 1.297, 7.242], [8.175, 3.65, 7.67], [7.003, 2.709, 5.431], [6.932, 3.338, 10.009], [4.424, 6.082, 10.52], [0.353, 3.848, 6.082], [1.536, 0.612, 8.67], [5.041, 6.431, 7.149], [0.822, 1.512, 11.041], [3.737, 4.37, 6.311], [3.069, 9.02, 15.776], [5.783, 1.675, 5.74], [3.136, 2.977, 5.746], [6.163, 4.676, 12.354], [4.432, 2.27, 5.013], [8.943, 0.821, 11.884], [7.929, 3.869, 6.084], [3.072, 5.331, 10.082], [1.526, 0.254, 10.213], [6.676, 9.743, 7.698], [6.801, 7.912, 5.955], [5.627, 1.62, 7.375], [6.175, 0.134, 5.299], [7.246, 2.515, 16.481], [0.434, 5.36, 6.698], [0.163, 8.031, 6.005], [10.272, 8.522, 9.198], [0.682, 9.377, 10.277], [5.126, 5.153, 14.862], [4.182, 8.752, 10.453], [0.928, 6.899, 6.911], [2.892, 5.455, 8.489], [7.207, 5.324, 5.973], [7.003, 1.793, 15.092], [8.65, 10.482, 13.294], [3.058, 3.696, 10.383], [3.683, 9.464, 14.377], [10.655, 2.603, 18.733], [1.92, 0.224, 22.002], [10.664, 8.329, 24.012], [7.181, 6.591, 20.2], [7.381, 7.851, 18.641], [3.667, 1.64, 22.486], [10.673, 9.372, 20.233], [10.666, 1.395, 20.379], [7.168, 0.27, 23.957], [10.042, 9.718, 13.627], [10.665, 6.889, 22.489], [3.713, 9.329, 20.1], [5.37, 3.469, 18.544], [8.914, 5.181, 19.936], [5.416, 8.003, 22.198], [1.81, 6.587, 18.449], [1.963, 10.482, 19.886], [3.727, 1.349, 20.179], [5.416, 9.477, 23.587], [8.927, 5.475, 22.003], [3.666, 0.271, 23.958], [8.913, 8.001, 22.201], [3.43, 2.686, 18.588], [9.776, 7.072, 15.771], [10.595, 4.056, 20.163], [7.162, 8.329, 24.015], [5.416, 2.755, 22.195], [7.168, 5.52, 23.958], [5.416, 4.226, 23.586], [1.867, 5.23, 19.89], [1.882, 9.047, 18.444], [10.669, 5.52, 23.962], [3.666, 5.522, 23.96], [3.667, 8.331, 24.013], [8.927, 0.223, 22.003], [1.919, 5.474, 22.003], [10.668, 0.269, 23.96], [10.738, 7.932, 18.809], [1.795, 3.857, 18.31], [8.917, 2.752, 22.2], [3.672, 6.622, 20.342], [8.996, 9.034, 18.334], [1.458, 9.136, 15.783], [1.916, 8.002, 22.202], [7.747, 5.006, 14.484], [3.565, 7.816, 18.659], [3.665, 6.891, 22.487], [7.164, 6.89, 22.489], [1.917, 9.476, 23.588], [7.125, 6.28, 17.091], [7.236, 4.068, 20.027], [3.917, 2.213, 16.658], [5.421, 0.228, 22.002], [10.668, 3.079, 24.01], [8.917, 9.475, 23.588], [7.165, 3.081, 24.011], [1.919, 2.752, 22.198], [1.919, 4.225, 23.587], [8.945, 10.488, 19.896], [3.669, 3.08, 24.012], [7.269, 9.293, 20.167], [5.333, 5.066, 19.83], [7.166, 1.642, 22.487], [10.642, 6.64, 20.406], [9.004, 1.385, 18.431], [8.92, 4.226, 23.587], [5.504, 10.283, 19.907], [7.135, 1.338, 20.29], [7.209, 2.56, 18.547], [10.668, 1.639, 22.486], [5.418, 5.476, 22.001], [4.767, 6.086, 18.115], [7.465, 9.45, 13.192], [5.937, 0.529, 15.271], [5.824, 0.832, 18.144], [10.242, 5.806, 12.813], [5.069, 7.541, 12.671], [5.542, 8.597, 18.461], [3.495, 7.547, 16.402], [5.566, 9.171, 13.757], [6.132, 8.152, 15.36], [0.286, 8.184, 14.567], [1.777, 7.406, 13.479], [1.759, 1.345, 18.409], [2.013, 2.985, 11.855], [8.942, 3.958, 18.108], [10.067, 4.153, 15.599], [8.344, 1.202, 14.376], [1.481, 5.957, 12.607], [8.881, 5.451, 16.581], [9.234, 6.48, 18.352], [4.846, 0.78, 16.653], [5.311, 6.597, 16.195], [0.141, 2.929, 12.682], [9.48, 4.282, 13.762], [3.567, 4.102, 20.142]]}, "run_times": ["melt and quench of 2 cells with the learned potential PET-MAD, 64 runs (168 atoms): 3,478 to 8,667 s each on 4 vCPUs (AMD EPYC).", "r²SCAN relaxation, 128 runs (168 atoms): 98 to 833 s each on 16 vCPUs (AMD EPYC, Intel Xeon).", "HSE06 single point, 4 runs (168 atoms): 520 to 907 s each on 16 vCPUs (AMD EPYC, Intel Xeon)."]}